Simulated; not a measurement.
{"film": "amorphous In–Ga–Zn oxide (In:Ga:Zn = 1:3:2)", "defect": "one added H", "method": "Plane-wave PAW DFT in VASP 6.6.1, with the potentials In_d, Ga_d_GW, Zn, O and H, at 450 eV, in a periodic amorphous cell of about 72 metal atoms, made self-consistent at the one k-point (¼, ¼, ¼). Each run begins with a rough one in PBEsol, which in a charged cell gives a BRMIX warning, as it starts from neutral atoms. Every run is a single point at a structure that r²SCAN relaxed in our DFT code, in a cell that a learned potential had quenched. A defect's structure is a minimum from a search about one site. It needn't be the lowest there, nor its charge the stable one. The cell has one defect for about 100 O, and a uniform background cancels any charge. Its O are matched to the perfect film's by the least movement, which also names any vacant site, and a distance from the defect is from the nearest of that site and its H. r²SCAN and LAK are meta-GGAs, and HSE06 is a screened hybrid. A quadrupole coupling, as NMR sees it, is C_Q = eQV_zz/h, where V_zz is the largest principal value in size of the electric field gradient at the nucleus, with the atoms at rest and no spin. η is that tensor's asymmetry, from 0 to 1, and near 1 the sign of C_Q means little. Q is 2.85783 for ²H, −25.58 for ¹⁷O, 772 for ¹¹⁵In, 107 for ⁷¹Ga and 122 for ⁶⁷Zn, in mb (Pyykkö, Mol. Phys. 116, 1328, 2018), the last good to 8%. The cores are frozen, so their polarisation is left out. The atoms described are any H, any hydroxyl's O, the nearest metal to any H on metal and, where electrons are trapped, the nearby metal or pair of metals whose spheres gain most s electrons in r²SCAN. Beside an H, those must also match the metals that hold the electrons in our DFT code. If that leaves no O or no metal, the most changed one is added, which is that within 4 Å whose 1s level the defect moves most, up or down. In, Ga and Zn count as bonded to O within 2.65, 2.35 and 2.5 Å, and to H within 2.45, 2.2 and 2.25, and H to O within 1.3.", "film's_making": "The film is modelled by 8 cubic, periodic and stoichiometric cells of 168 atoms, with no surface and no hydrogen of their own. A learned potential cooled each from a melt, at 10 K/ps from 1,900 to 700 K, at no pressure. r²SCAN relaxed the cells to zero pressure, though a cube keeps a shear stress of about 1 GPa, and aged them: it put a vacancy (neutral, and +2) or a proton at each O, or a hydride beside each metal atom, relaxed, undid that and relaxed again, and kept any form that was over 0.04 eV lower with no O–O or metal–metal bond. A wider search can still find lower ones. A sputtered or ALD film isn't made so, and its structure may differ.", "known_errors": "Against PySCF's r²SCAN with all electrons in 11 small molecules, the gradients at In, Ga and Zn were on average 10 to 12% too small with the usual potentials, and 2 to 4% with semicore ones, which free the next s and p shells. With either they were about 4% too small at O, and 3% too large at H. In four cells of amorphous InGaZnO₄, semicore potentials raised In's by 10%, Ga's by 9% and Zn's by 4%. No value here is corrected for that. In five defects' cells with the usual potentials, a cutoff of 600 eV or four k-points moved an element's in r²SCAN by under 1% on average. No larger cell was tried, and no second code has repeated a film.", "lab_check": "Against seven measured couplings of Zn, Ga and O in crystalline oxides and hydroxides, r²SCAN's median miss was 20%, which misses our bar of 15%, LAK's 20% and HSE06's 18%. r²SCAN's were 20 to 26% too small at three Ga, 43% at the one Zn, and up to 17% too large at three O. With semicore potentials, which we tried afterwards, its median miss was 18%. We found none at In or H, or in a film.", "series": "Quadrupole couplings: added H atoms in amorphous In–Ga–Zn oxide (In:Ga:Zn = 1:3:2)", "cell": {"name": "cell 8, site 146", "atoms_with_no_defect": "In12 Ga36 Zn24 O96", "side_Å": 12.84, "film's_density_g/cm³": 5.48}, "charge": "−1", "hydrogen_is": "a hydroxyl", "atoms_within_4_Å_of_the_defect_or_described_below,_by_their_numbers_in_this_cell,_xyz_in_Å": "H 168: 0.00 0.00 0.00; O 130: 0.42 -0.72 0.51; O 114: -0.07 1.39 -1.20; Zn 52: -0.51 -0.58 2.21; O 125: -1.21 1.39 1.46; Zn 68: 1.63 1.72 -0.50; Ga 15: -0.54 0.10 -2.51; In 9: 1.34 -2.10 -0.81; O 146: -0.72 -1.80 -2.07; O 110: -2.38 0.38 -1.63; In 0: -1.95 2.20 -0.53; O 131: -2.29 -2.54 0.42; O 81: 1.23 -0.01 -3.30; O 119: 3.40 1.04 -0.53; In 11: -2.83 -1.73 -1.42; Zn 56: -0.34 3.07 1.87; O 115: 1.44 3.28 0.83; O 79: 0.66 0.04 3.68; O 160: -0.14 -2.83 2.48; O 113: 2.42 -2.73 1.00; O 153: -2.45 -0.75 2.92", "about_this_form": ["A wider search in r²SCAN has since found a lower form at this site and charge.", "Its H is bonded as at charge +1, and metals nearby trap the two further electrons. Except in Ga-rich films with no In, such forms nearly always lie over their site's form at +1 in HSE06, even with the Fermi level at the conduction edge."], "nuclei": [{"nucleus": "²H of atom 168", "is": "a hydroxyl's H", "neighbours_(and_how_many_O_each_metal_has)": "nearest O at 0.977 and 1.84 Å; its O has Zn at 1.94 Å (5 O), In at 2.13 Å (4 O)", "C_Q_MHz": {"r²SCAN": 0.25, "LAK": 0.249, "HSE06": 0.251}, "η": {"r²SCAN": 0.07, "LAK": 0.07, "HSE06": 0.07}}, {"nucleus": "¹⁷O of atom 130", "is": "a hydroxyl's O", "neighbours_(and_how_many_O_each_metal_has)": "Zn at 1.94 Å (5 O), In at 2.13 Å (4 O); H at 0.977 Å", "from_the_defect_Å": 0.98, "in_the_perfect_film": "Zn at 1.89 Å (4 O), Zn at 1.98 Å (4 O), In at 2.04 Å (5 O)", "moved_from_there_Å": 0.34, "in_the_perfect_film_in_r²SCAN": {"C_Q_MHz": 5.56, "η": 0.35}, "C_Q_MHz": {"r²SCAN": 6.17, "LAK": 5.93, "HSE06": 6.35}, "η": {"r²SCAN": 0.64, "LAK": 0.79, "HSE06": 0.62}}, {"nucleus": "¹¹⁵In of atom 9", "is": "a metal with a share of the trapped electrons", "neighbours": "O at 2.13, 2.16, 2.20 and 2.43 Å; nearest metal Zn at 2.80 Å", "from_the_defect_Å": 2.62, "in_the_perfect_film": "O at 2.04, 2.12, 2.12, 2.14 and 2.24 Å; nearest metal Ga at 3.19 Å", "moved_from_there_Å": 0.57, "s_electrons_gained_in_r²SCAN": 0.14, "in_the_perfect_film_in_r²SCAN": {"C_Q_MHz": 256, "η": 0.79}, "C_Q_MHz": {"r²SCAN": -189, "LAK": -205, "HSE06": -210}, "η": {"r²SCAN": 0.84, "LAK": 0.78, "HSE06": 0.79}}], "other_atoms_within_4_Å": {"columns": "the atom (and its neighbours), its distance from the defect in Å, C_Q in MHz in the perfect film in r²SCAN, the same here in r²SCAN, LAK and HSE06, and η here in r²SCAN", "rows": ["O 114 (InGaZn) 1.84 4.87 4.96 4.71 5.10 0.25", "Zn 52 (5 O, was 4 O) 2.34 -22.7 -16.3 -16.5 -16.7 0.79", "O 125 (In2Zn2) 2.36 -1.64 -1.75 -1.65 -1.82 0.36", "Zn 68 (4 O) 2.42 24.8 -33.1 -33.5 -34.7 0.79", "Ga 15 (5 O, was 4 O) 2.57 -26.6 14.4 14.4 14.7 0.82", "O 146 (In2GaZn) 2.84 -2.90 2.95 2.76 3.06 0.72", "O 110 (In2GaZn) 2.91 2.62 2.54 2.32 2.71 0.68", "In 0 (6 O) 2.98 -65 -113 -112 -118 0.44", "O 131 (InGaZn) 3.44 4.36 4.97 4.59 5.21 0.28", "O 81 (InGaZn, was InZn2) 3.52 -2.57 3.57 3.30 3.70 0.68", "O 119 (GaZn2) 3.59 4.50 5.26 4.86 5.41 0.46", "In 11 (6 O) 3.61 -109 113 112 120 0.70", "Zn 56 (5 O) 3.61 13.7 10.7 11.0 10.9 0.93", "O 115 (GaZn3) 3.68 -3.08 -2.89 -2.84 -2.98 0.78", "O 79 (Ga2Zn) 3.74 5.57 5.47 5.01 5.71 0.18", "O 160 (Ga2Zn2, was Ga2Zn) 3.77 -3.30 -3.33 -3.16 -3.47 0.38", "O 113 (InGa2) 3.78 5.44 5.05 4.60 5.29 0.62", "O 153 (InGaZn2) 3.88 2.40 2.29 2.12 2.38 0.62"]}, "run_times": ["r²SCAN ground state, with core levels and field gradients, in VASP, 2 runs (168 to 169 atoms): 583 to 898 s each on 16 vCPUs (AMD EPYC, Intel Xeon).", "LAK ground state, with core levels and field gradients, in VASP (169 atoms): 536 s on 16 vCPUs (AMD EPYC).", "HSE06 ground state, with core levels and field gradients, in VASP (169 atoms): 3,360 s on 16 vCPUs (Intel Xeon)."]}